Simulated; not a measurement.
{"formula": "Ca2Ag15In2", "space_group": "R-3m", "property": "plasma frequency and Fermi velocity", "method": {"name": "r²SCAN", "program": "The DFT code and BoltzTraP2 26.3.1", "known_error": "In our tests on 28 metals, its plasma frequencies missed the measured ones by 13% in the median and were mostly too high, most of all in the magnets Fe and FeSn, at 1.7 and 2.6 times the measured."}, "notes": ["BoltzTraP2 interpolated the bands from 3488 irreducible k-points. The sums over the Fermi surface are at 300 K, without spin–orbit coupling. The plasma frequency is Drude's, unscreened. All electrons are taken to have one mean free path λ, which isn't calculated. Correlations that make electrons heavier are left out."], "structure": {"cell": {"a": 9.656, "c": 14.138}, "sites": [["Ca", "6c", 0, 0, 0.3486], ["Ag", "9d", 0.5, 0, 0.5], ["Ag", "18f", 0.3098, 0, 0], ["Ag", "18h", 0.1641, 0.8359, 0.4874], ["In", "6c", 0, 0, 0.1032]], "relaxed_in": "r²SCAN", "starting_structure": "a calculated one from the Alexandria database"}, "values": {"plasma_frequency_eV": 4.99, "rms_fermi_velocity_1e5_m_per_s": 7.32, "resistivity_times_mean_free_path_1e-16_ohm_m2": 15.4, "lowest_plasma_frequency_eV": 4.82, "highest_plasma_frequency_eV": 5.07, "resistivity_times_mean_free_path_along_best_axis_1e-16_ohm_m2": 15.0, "resistivity_times_mean_free_path_along_worst_axis_1e-16_ohm_m2": 16.3}, "ground_state": {"method": "r²SCAN", "program": "dft", "energy_above_hull_meV_per_atom": 34, "magnetic_order": "none"}, "notes_on_the_results": {"notes": ["The plasma frequency is 5.07 eV in the ab plane and 4.82 along c, with a root mean square of 4.99. On their own k-mesh, these sums have 0.36 states per eV and atom at the Fermi level.", "The resistivity times λ is 15.0 × 10⁻¹⁶ Ω m² in the ab plane and 16.3 along c, with a harmonic mean of 15.4."]}, "run_times": {"this_property": ["r²SCAN single point with band energies, 19 runs (19 atoms, 112 k-points): from 10 s (bands at 31 k-points) to 3.0 min (bands at 320 k-points) on 16 vCPUs, summing to 27 min.", "BoltzTraP2, band interpolation and Boltzmann transport, 5 runs (19 atoms, 8 bands): from 3 s (31 irreducible k-points) to 13 s (1,248 irreducible k-points) on 4 vCPUs (AMD EPYC), summing to 33 s.", "BoltzTraP2, band interpolation and Boltzmann transport (19 atoms, 8 bands, 3,488 irreducible k-points): 45 s on 32 vCPUs (AMD EPYC).", "Together these used 7.6 vCPU-hours."]}}